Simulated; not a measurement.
{"formula": "Sc(NO3)3·5H2O", "space_group": "P-1", "property": "band gap", "method": {"name": "HSE06, without phonons or spin–orbit coupling, but for the values that name the coupling", "program": "dft", "known_error": "In our tests on crystals of molecules or rare-gas atoms, HSE06's gap was 2 to 4.6 eV narrower than our G₀W₀'s and 3.8 narrower than one measured band gap, though 0.3 above one edge of absorption."}, "notes": ["The nitrate ion also absorbs light near 4.1 eV, by an excitation within the ion, which a band gap leaves out (in water at 303 nm: Holliman et al., 2017, Sci. Rep. 7, 11105).", "HSE06's band edges were sought on its k-mesh, at points where the ground state's bands lie at or near their edges, and where its own levels pointed to a narrower gap. So a place that symmetry doesn't fix is usually taken from those bands, and is only rough.", "Coordinates of k are in the reciprocal axes of the conventional cell."], "structure": {"cell": {"a": 7.963, "b": 8.459, "c": 9.187, "alpha": 85.54, "beta": 70.12, "gamma": 66.71}, "sites": [["Sc", "2i", 0.1735, 0.1996, 0.2237], ["N", "2i", 0.1671, 0.0539, 0.9747], ["N", "2i", 0.3965, 0.9241, 0.3414], ["N", "2i", 0.4716, 0.4966, 0.7743], ["H", "2i", -0.0091, 0.5706, 0.2393], ["H", "2i", 0.06, 0.157, 0.7434], ["H", "2i", 0.1111, 0.5157, 0.8342], ["H", "2i", 0.1213, 0.7119, 0.2973], ["H", "2i", 0.1388, 0.8657, 0.5616], ["H", "2i", 0.149, 0.2947, 0.5116], ["H", "2i", 0.2366, 0.7191, 0.6587], ["H", "2i", 0.3148, 0.3514, 0.3915], ["H", "2i", 0.3564, 0.3715, 0.0033], ["H", "2i", 0.5276, 0.2033, 0.0228], ["O", "2i", 0.0015, 0.4618, 0.1969], ["O", "2i", 0.0169, 0.2555, 0.683], ["O", "2i", 0.093, 0.2141, 0.0035], ["O", "2i", 0.1115, 0.791, 0.6452], ["O", "2i", 0.1692, 0.9846, 0.8625], ["O", "2i", 0.2097, 0.9832, 0.3946], ["O", "2i", 0.2048, 0.3204, 0.4034], ["O", "2i", 0.2421, 0.9657, 0.0734], ["O", "2i", 0.3096, 0.5157, 0.8757], ["O", "2i", 0.3784, 0.6166, 0.2126], ["O", "2i", 0.3913, 0.2782, 0.0735], ["O", "2i", 0.4647, -0.0017, 0.2258], ["O", "2i", 0.4758, 0.5937, 0.6642], ["O", "2i", 0.496, 0.8082, 0.3996]], "relaxed_in": "r²SCAN+rVV10", "starting_structure": "a measured one from the Crystallography Open Database"}, "values": {"band_gap_eV": 5.36, "gap_type": "direct", "valence_top_at": "near k = (−0.25, 0.29, 0.29)", "conduction_bottom_at": "near k = (−0.25, 0.29, 0.29)", "least_direct_gap_eV": 5.36, "band_gap_with_spin_orbit_eV": 5.36}, "ground_state": {"method": "r²SCAN+rVV10", "program": "dft", "energy_above_hull_meV_per_atom": 0, "band_gap_eV": 3.85, "magnetic_order": "none"}, "notes_on_the_results": {"notes": ["The valence bands are as high at the zone-boundary point k = (0.5, 0, 0), to within 0.01 eV.", "The conduction bands are as low at a point near k = (0.65, 0.38, 0.29), to within 0.01 eV.", "Spin–orbit coupling doesn't change the gap in r²SCAN on this structure, and so is taken not to change HSE06's.", "The remaining notes are on the crystal's structure and ground state.", "Its volume ends 6% smaller than in the measured structure from which it began. The calculation leaves out thermal and zero-point expansion."]}, "run_times": {"this_property": ["HSE06 single point with band energies (56 atoms, 12 k-points, bands at 8 k-points): 47 s on 16 vCPUs (Intel Xeon).", "r²SCAN single point, 2 runs (56 atoms): 6 s (18 k-points) and 34 s (80 k-points) on 16 vCPUs.", "r²SCAN single point with band energies, 2 runs (56 atoms, 18 k-points): 24 s (bands at 53 k-points) and 40 s (bands at 107 k-points) on 16 vCPUs (Intel Xeon).", "r²SCAN+SOC single point with band energies (56 atoms, 18 k-points, with a search for the band edges over many further k-points): 17 s on 16 vCPUs (AMD EPYC).", "Together these used 45 vCPU-minutes.", "Of these, the runs added for a study of the band edges with spin–orbit coupling (methods run: r²SCAN, r²SCAN+SOC) used 32 vCPU-minutes.", "A calculation may also rest on runs that weren't added for it."]}}